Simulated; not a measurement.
{"series": "Ions by the loss of O from MO2Me2, in the gas", "what_changes": "the central atom, M", "about": "These values are gathered from the members' own records, and the series may have further members that aren't given here. A pair of members is compared in the methods that have both. The methods disagree on it if two put it in opposite orders, each by more than any stated margin, and it's otherwise too close to tell if one is within that margin. Signs are counted likewise. A percentage is null where the mean size is within the margin. Agreement between methods doesn't show that they're right.", "quantities": [{"quantity": "the threshold at 0 K of dissociative attachment, with the electron on what is lost, in eV", "methods_and_checks": ["A threshold is the least energy that an electron has to bring for the parts at rest, with no barrier or resonance calculated, and a negative one means that the step gives out energy. Single points in PySCF, in a triple-zeta basis with diffuse functions (quadruple zeta for CCSD(T)), on ωB97X-D3(BJ) structures, with a shared spin–orbit shift and, unless the value is vertical, zero-point energy. A member may never have been made. Each ion has the lowest form that any start reached. Other isomers weren't searched for, and may lie lower. Thresholds of attachment aren't checked against measurements."], "members": [{"member": "e⁻ + CrO2Me2 → Cr(O)Me2 + O⁻", "note": "ωB97M-V is 1.03 eV from CCSD(T) for this value, so the main value is unsure. CCSD(T) is unsure, since its triples move it by 1.41 eV for this value. Its own record has more doubts.", "ωB97M-V": 3.14, "PBE0-D3(BJ)": 3.3, "r²SCAN-D4": 4.19, "B2GP-PLYP-D3(BJ)": 4.98, "CCSD(T)": 4.17}, {"member": "e⁻ + WO2Me2 → W(O)Me2 + O⁻", "note": "The singlet of W(O)Me2 lies too close to its triplet to be sure of its spin.", "ωB97M-V": 6.08, "PBE0-D3(BJ)": 6.17, "r²SCAN-D4": 6.44, "B2GP-PLYP-D3(BJ)": 6.56, "CCSD(T)": 6.36}], "agreement": {"margin": 0.05, "all methods": {"on_each_member's_sign": {"agree": 2, "disagree": 0}, "on_each_pair's_order": {"agree": 1, "disagree": 0}}, "PBE0-D3(BJ) against ωB97M-V": {"on_each_member's_sign": {"agree": 2, "disagree": 0}, "on_each_pair's_order": {"agree": 1, "disagree": 0}, "mean_difference": 0.125, "mean_absolute_difference_as_percent_of_the_mean_size": 2.7, "mean_absolute_difference_in_changes_between_members_as_percent_of_their_mean_size": 2.4}, "r²SCAN-D4 against ωB97M-V": {"on_each_member's_sign": {"agree": 2, "disagree": 0}, "on_each_pair's_order": {"agree": 1, "disagree": 0}, "mean_difference": 0.705, "mean_absolute_difference_as_percent_of_the_mean_size": 15.3, "mean_absolute_difference_in_changes_between_members_as_percent_of_their_mean_size": 23.5}, "B2GP-PLYP-D3(BJ) against ωB97M-V": {"on_each_member's_sign": {"agree": 2, "disagree": 0}, "on_each_pair's_order": {"agree": 1, "disagree": 0}, "mean_difference": 1.16, "mean_absolute_difference_as_percent_of_the_mean_size": 25.2, "mean_absolute_difference_in_changes_between_members_as_percent_of_their_mean_size": 46.3}, "CCSD(T) against ωB97M-V": {"on_each_member's_sign": {"agree": 2, "disagree": 0}, "on_each_pair's_order": {"agree": 1, "disagree": 0}, "mean_difference": 0.655, "mean_absolute_difference_as_percent_of_the_mean_size": 14.2, "mean_absolute_difference_in_changes_between_members_as_percent_of_their_mean_size": 25.5}}}, {"quantity": "the threshold at 0 K of dissociative ionisation, in eV", "methods_and_checks": ["A threshold is the least energy that an electron has to bring for the parts at rest, with no barrier or resonance calculated, and a negative one means that the step gives out energy. Single points in PySCF, in a triple-zeta basis with diffuse functions (quadruple zeta for CCSD(T)), on ωB97X-D3(BJ) structures, with a shared spin–orbit shift and, unless the value is vertical, zero-point energy. A member may never have been made. Each ion has the lowest form that any start reached. Other isomers weren't searched for, and may lie lower. The check that follows covers only the members that are marked as within it. On 16 measured thresholds of dissociative ionisation (of halomethanes, three hydrides and three carbonyls), ωB97M-V is off by a mean of 0.25 eV (2.1%), which passes the limit of 3% that was set beforehand, as do its trends."], "members": [{"member": "e⁻ + CrO2Me2 → Cr(O)Me2⁺ + O + 2 e⁻", "note": "ωB97M-V is 0.67 eV from CCSD(T) for this value, so the main value is unsure. CCSD(T) is unsure, since its triples move it by 1.19 eV for this value. Its own record has more doubts.", "ωB97M-V": 13.25, "PBE0-D3(BJ)": 13.26, "r²SCAN-D4": 13.99, "B2GP-PLYP-D3(BJ)": 14.92, "CCSD(T)": 13.92}, {"member": "e⁻ + WO2Me2 → W(O)Me2⁺ + O + 2 e⁻", "ωB97M-V": 14.95, "PBE0-D3(BJ)": 14.84, "r²SCAN-D4": 15.09, "B2GP-PLYP-D3(BJ)": 15.12, "CCSD(T)": 15.1}], "agreement": {"margin": 0.05, "all methods": {"on_each_member's_sign": {"agree": 2, "disagree": 0}, "on_each_pair's_order": {"agree": 1, "disagree": 0}}, "PBE0-D3(BJ) against ωB97M-V": {"on_each_member's_sign": {"agree": 2, "disagree": 0}, "on_each_pair's_order": {"agree": 1, "disagree": 0}, "mean_difference": -0.05, "mean_absolute_difference_as_percent_of_the_mean_size": 0.4, "mean_absolute_difference_in_changes_between_members_as_percent_of_their_mean_size": 7.1}, "r²SCAN-D4 against ωB97M-V": {"on_each_member's_sign": {"agree": 2, "disagree": 0}, "on_each_pair's_order": {"agree": 1, "disagree": 0}, "mean_difference": 0.44, "mean_absolute_difference_as_percent_of_the_mean_size": 3.1, "mean_absolute_difference_in_changes_between_members_as_percent_of_their_mean_size": 35.3}, "B2GP-PLYP-D3(BJ) against ωB97M-V": {"on_each_member's_sign": {"agree": 2, "disagree": 0}, "on_each_pair's_order": {"agree": 1, "disagree": 0}, "mean_difference": 0.92, "mean_absolute_difference_as_percent_of_the_mean_size": 6.5, "mean_absolute_difference_in_changes_between_members_as_percent_of_their_mean_size": 88.2}, "CCSD(T) against ωB97M-V": {"on_each_member's_sign": {"agree": 2, "disagree": 0}, "on_each_pair's_order": {"agree": 1, "disagree": 0}, "mean_difference": 0.41, "mean_absolute_difference_as_percent_of_the_mean_size": 2.9, "mean_absolute_difference_in_changes_between_members_as_percent_of_their_mean_size": 30.6}}}, {"quantity": "the threshold at 0 K of dissociative attachment, with the electron on what remains, in eV", "methods_and_checks": ["A threshold is the least energy that an electron has to bring for the parts at rest, with no barrier or resonance calculated, and a negative one means that the step gives out energy. Single points in PySCF, in a triple-zeta basis with diffuse functions (quadruple zeta for CCSD(T)), on ωB97X-D3(BJ) structures, with a shared spin–orbit shift and, unless the value is vertical, zero-point energy. A member may never have been made. Each ion has the lowest form that any start reached. Other isomers weren't searched for, and may lie lower. Thresholds of attachment aren't checked against measurements."], "members": [{"member": "e⁻ + CrO2Me2 → Cr(O)Me2⁻ + O", "note": "ωB97M-V is 1.16 eV from CCSD(T) for this value, so the main value is unsure. CCSD(T) is unsure, since its triples move it by 1.91 eV for this value. Its own record has more doubts.", "ωB97M-V": 2.92, "PBE0-D3(BJ)": 3.1, "r²SCAN-D4": 4.31, "B2GP-PLYP-D3(BJ)": 5.01, "CCSD(T)": 4.08}, {"member": "e⁻ + WO2Me2 → W(O)Me2⁻ + O", "ωB97M-V": 6.44, "PBE0-D3(BJ)": 6.56, "r²SCAN-D4": 6.94, "B2GP-PLYP-D3(BJ)": 6.78, "CCSD(T)": 6.51}], "agreement": {"margin": 0.05, "all methods": {"on_each_member's_sign": {"agree": 2, "disagree": 0}, "on_each_pair's_order": {"agree": 1, "disagree": 0}}, "PBE0-D3(BJ) against ωB97M-V": {"on_each_member's_sign": {"agree": 2, "disagree": 0}, "on_each_pair's_order": {"agree": 1, "disagree": 0}, "mean_difference": 0.15, "mean_absolute_difference_as_percent_of_the_mean_size": 3.2, "mean_absolute_difference_in_changes_between_members_as_percent_of_their_mean_size": 1.7}, "r²SCAN-D4 against ωB97M-V": {"on_each_member's_sign": {"agree": 2, "disagree": 0}, "on_each_pair's_order": {"agree": 1, "disagree": 0}, "mean_difference": 0.945, "mean_absolute_difference_as_percent_of_the_mean_size": 20.2, "mean_absolute_difference_in_changes_between_members_as_percent_of_their_mean_size": 25.3}, "B2GP-PLYP-D3(BJ) against ωB97M-V": {"on_each_member's_sign": {"agree": 2, "disagree": 0}, "on_each_pair's_order": {"agree": 1, "disagree": 0}, "mean_difference": 1.21, "mean_absolute_difference_as_percent_of_the_mean_size": 26.0, "mean_absolute_difference_in_changes_between_members_as_percent_of_their_mean_size": 49.7}, "CCSD(T) against ωB97M-V": {"on_each_member's_sign": {"agree": 2, "disagree": 0}, "on_each_pair's_order": {"agree": 1, "disagree": 0}, "mean_difference": 0.615, "mean_absolute_difference_as_percent_of_the_mean_size": 13.1, "mean_absolute_difference_in_changes_between_members_as_percent_of_their_mean_size": 31.0}}}]}